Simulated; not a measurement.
{"reaction": "Ge(hmds)2 + NH3 → Ge(NH2)(hmds) + SiMe3(NHSiMe3)", "what": "Exchange of hmds in bis(bis(trimethylsilyl)amido)germanium with NH3, in the gas", "ligands": {"hmds": "bis(trimethylsilyl)amido", "NH2": "amido"}, "about": "Each species is calculated as one uncharged molecule in vacuum, in its lowest form found, whatever its form in a real solid, liquid or vapour. Molecules are chosen to fill series, and some have never been made.", "series": ["Exchange of hmds in Ge(hmds)2 with a co-reactant, in the gas"], "method": {"program": "The DFT code, in Gaussian basis sets, with all electrons and scalar relativity (X2C).", "structures": "Shapes, conformers and spins were searched with the learned potential OrbMol-v2. The lowest few of each spin were then relaxed in PBE0-D3(BJ), which also gave the harmonic vibrations. That used x2c-TZVPPall on C and H, and the energies' basis on other atoms.", "energies": "Single points on those structures, each with a search for lower electronic states, in x2c-TZVPPall (quadruple zeta from K on) with added diffuse functions, and with no counterpoise correction. Open shells are unrestricted, and so is a singlet where that lowers it. Each species has the spin that is lowest in ωB97M-V, which is the main method. ωB97M(2) is a double hybrid.", "thermal_terms": "An ideal gas at 1 bar, of rigid rotors with PBE0-D3(BJ)'s unscaled harmonic vibrations. The entropy of modes under about 100 cm⁻¹ is damped by Grimme's formula. Only one conformer counts, so entropies and free energies of floppy molecules are rough. All the methods share these terms, and the spin–orbit shift.", "charges_and_bond_orders": "Intrinsic charges and spin populations come from the DFT code's own form of intrinsic atomic orbitals, and bond orders are Wiberg–Mayer indices in similar orbitals.", "spin_orbit_coupling": "Only degenerate radicals' first-order lowering is counted, from their PBE0 orbitals, or for a free atom from the DFT code's built-in PBE atom."}, "check_against_measurements": "This reaction counts as unchecked, as the check had too few cases like it. On 30 measured exchange enthalpies (nearly all the mean, per ligand, of replacing all of a centre's halides, methyls or hydrides with HF or water), ωB97M-V is off by a mean of 5 kJ/mol (11%), and passes the marks that were set beforehand.", "check_of_the_search": "Of 139 random reactions that were searched again, with 2.5 times the effort and other random starts, 0 of 263 species and 2 of 32 saddles came out over 4 kJ/mol lower. The largest fall in a barrier was 41 kJ/mol (13%). The reaction enthalpies moved by a mean of 0.1 kJ/mol (0.04%). That leaves out 1 whose repeat hadn't ended.", "products_less_reactants": {"enthalpy_at_298_K_kJ_per_mol": {"ωB97M-V": -8.7, "PBE0-D3(BJ)": -6.8, "r²SCAN-D4": -14.0, "ωB97M(2)": -9.6}, "agreement": "The 4 values agree on its sign. They span 7 kJ/mol, or 83% of ωB97M-V's.", "its_parts_kJ_per_mol": {"ωB97M-V electronic energy": -5.7, "spin–orbit shift": 0.0, "PBE0-D3(BJ) zero-point energy": -0.8, "heating to 298 K": -2.2}, "PBE0-D3(BJ)_entropy_at_298_K_J_per_mol_K": 80, "ωB97M-V_Gibbs_energy_at_1_bar_kJ_per_mol": {"298 K": -33, "500 K": -50, "700 K": -68}, "D3(BJ)_dispersion's_part_of_PBE0's_value_kJ_per_mol": 37.3}, "barrier": {"path": "One step, in the reactant's spin, in which one molecule of the co-reactant binds to the centre, and passes a hydrogen to the leaving ligand's donor atom. No other mechanism was searched, and one may be faster. Any complex of the two reactants isn't calculated here. Where a Lewis acid meets a base such as NH3 or H2O, the barrier from their complex can be higher by 100 kJ/mol or more.", "search": "It's the lowest found in 48 tries with the learned potential OrbMol-v2, refined in PBE0-D3(BJ). Only the potential's own saddle, which lies close by, was followed downhill to both sides.", "check_against_measurements": "This kind of step is unchecked, as the check had no such case. A check on 9 measured activation energies (of β-hydride elimination from alkyls of B, Al and Ga, and of the decay of SiH4, Si2H6 and GeH4) missed its marks, as only 5 gave a saddle in PBE0. With ωB97M-V added for such saddles, 9 of the same cases give one, and ωB97M-V is off by a mean of 10 kJ/mol (6.3%), and most on Si2H6, whose saddle lies under its products. Its changes between like molecules are 83% off, and too few are clear for a verdict.", "from_the_separate_reactants_to_the_saddle_without_tunnelling": {"enthalpy_at_298_K_kJ_per_mol": {"ωB97M-V": 33.6, "PBE0-D3(BJ)": 20.6, "r²SCAN-D4": 15.7, "ωB97M(2)": 35.9}, "agreement": "The 4 values agree on its sign. They span 20 kJ/mol, or 60% of ωB97M-V's.", "its_parts_kJ_per_mol": {"ωB97M-V electronic energy": 41.1, "spin–orbit shift": 0.0, "PBE0-D3(BJ) zero-point energy": -2.0, "heating to 298 K": -5.5}, "PBE0-D3(BJ)_entropy_at_298_K_J_per_mol_K": -162, "ωB97M-V_Gibbs_energy_at_1_bar_kJ_per_mol": {"298 K": 82, "500 K": 115, "700 K": 147}, "D3(BJ)_dispersion's_part_of_PBE0's_value_kJ_per_mol": -13.6}, "saddle_in_PBE0-D3(BJ)": {"imaginary_wavenumber_cm⁻¹": 1302, "breaking": [{"bond": "N–H", "length_Å": 1.265, "order": 0.46}, {"bond": "Ge–N", "length_Å": 2.291, "order": 0.49}], "forming": [{"bond": "N–H", "length_Å": 1.323, "order": 0.39}, {"bond": "Ge–N", "length_Å": 2.045, "order": 0.66}], "moving_hydrogen's_intrinsic_charge_e": 0.31, "centre's_intrinsic_charge_e": 0.6, "atoms_Å": "Ge 0.000 0.000 0.000; C -2.519 -0.957 2.862; Si -2.614 -2.111 1.396; C -4.196 -1.801 0.439; C -2.726 -3.835 2.138; N -1.189 -1.916 0.404; Si -0.874 -2.914 -0.999; C -1.634 -4.626 -0.904; C 0.983 -3.156 -1.152; C -1.517 -2.124 -2.571; H -2.296 0.067 2.569; H -1.743 -1.285 3.558; H -3.467 -0.968 3.405; H -5.060 -2.046 1.063; H -4.250 -2.426 -0.456; H -4.298 -0.761 0.125; H -3.448 -3.816 2.960; H -3.049 -4.597 1.430; H -1.764 -4.146 2.554; H -1.284 -5.191 -0.039; H -1.345 -5.178 -1.803; H -2.725 -4.599 -0.875; H 1.511 -2.215 -1.321; H 1.203 -3.812 -1.999; H 1.394 -3.627 -0.255; H -1.052 -1.154 -2.755; H -1.303 -2.769 -3.428; H -2.598 -1.976 -2.529; C 1.939 2.193 1.892; Si 0.104 2.172 2.294; C -0.137 1.352 3.970; C -0.388 3.961 2.572; N -0.790 1.418 1.004; Si -2.145 2.183 0.210; C -2.608 1.183 -1.310; C -3.634 2.277 1.345; C -1.783 3.909 -0.434; H 2.490 2.709 2.683; H 2.370 1.196 1.787; H 2.115 2.733 0.958; H -1.182 1.413 4.281; H 0.462 1.892 4.708; H 0.148 0.300 4.031; H -1.459 4.095 2.733; H -0.083 4.604 1.747; H 0.124 4.309 3.472; H -1.876 1.308 -2.111; H -2.716 0.115 -1.119; H -3.568 1.548 -1.686; H -4.025 1.286 1.580; H -3.394 2.770 2.289; H -4.434 2.849 0.866; H -1.812 4.677 0.338; H -2.535 4.167 -1.185; H -0.805 3.949 -0.920; N 0.842 -1.056 1.536; H -0.127 -1.789 1.182; H 0.793 -0.682 2.474; H 1.773 -1.407 1.359"}}, "rates": {"method": "Transition-state theory for this one path, with no tunnelling or recrossing, for a free precursor molecule in 100 Pa of the co-reactant. It's capped where the step or its reverse would outrun the collisions of hard spheres 5 Å across. Where the two bind by over about 90 kJ/mol, most of the precursor can be held as their complex, and reacts more slowly than this. It's the forward rate alone, in the high-pressure limit, so a small molecule at a reactor's pressure can be far slower, and a surface far faster. The rates aren't checked against measurements, and an error of 10 kJ/mol changes one 8-fold at 300 °C. The methods share their entropies, whose error can be tenfold too, and isn't in the spread.", "200 °C": {"log10_of_the_rate_per_s": {"ωB97M-V": -2.2, "PBE0-D3(BJ)": -0.8, "r²SCAN-D4": -0.2, "ωB97M(2)": -2.5}, "spread_across_methods_in_powers_of_ten": 2.2, "in_ωB97M-V": {"set_by": "the saddle", "ΔH_kJ_per_mol": 34, "log10_of_the_prefactor_of_exp(−ΔH/RT)_per_s": 1.5}}, "300 °C": {"log10_of_the_rate_per_s": {"ωB97M-V": -1.5, "PBE0-D3(BJ)": -0.3, "r²SCAN-D4": 0.1, "ωB97M(2)": -1.7}, "spread_across_methods_in_powers_of_ten": 1.8, "in_ωB97M-V": {"set_by": "the saddle", "ΔH_kJ_per_mol": 35, "log10_of_the_prefactor_of_exp(−ΔH/RT)_per_s": 1.7}}, "400 °C": {"log10_of_the_rate_per_s": {"ωB97M-V": -1.0, "PBE0-D3(BJ)": 0.0, "r²SCAN-D4": 0.4, "ωB97M(2)": -1.1}, "spread_across_methods_in_powers_of_ten": 1.6, "in_ωB97M-V": {"set_by": "the saddle", "ΔH_kJ_per_mol": 36, "log10_of_the_prefactor_of_exp(−ΔH/RT)_per_s": 1.8}}}, "species": [{"species": "Ge(hmds)2", "name": "bis(bis(trimethylsilyl)amido)germanium", "formula": "C12H36GeN2Si4", "spin": "singlet", "spins_tried": ["singlet", "triplet"], "starts_relaxed": {"by the learned potential": 54, "by DFT, until clearly higher": 3}, "in_PBE0-D3(BJ)": {"bonds_to_the_centre": [{"ligand": "hmds", "count": 2, "distances_Å": {"Ge–N": 1.878}, "bond_order": 0.97, "relaxed_force_constant_N_per_m": 245, "ligand's_intrinsic_charge_e": -0.32}], "angles_degrees": {"N–Ge–N": [106]}, "centre's_charge_e": {"intrinsic": 0.65, "Bader": 1.13}, "dipole_moment_D": 0.25, "highest_filled_level_eV": -6.14, "orbital_gap_eV": 4.64, "zero_point_energy_kJ_per_mol": 1204.0, "entropy_at_298_K_J_per_mol_K": 834, "strongest_harmonic_infrared_bands_[cm⁻¹,km/mol]": [[865, 831], [876, 274], [921, 402], [947, 569], [1271, 309]], "atoms_Å": "Ge 0.000 0.000 0.000; C -2.403 -0.735 2.445; Si -2.613 -1.674 0.838; C -4.320 -1.357 0.129; C -2.543 -3.490 1.311; N -1.334 -1.289 -0.290; Si -0.918 -2.394 -1.588; C -2.459 -3.071 -2.410; C 0.159 -3.805 -0.991; C 0.042 -1.469 -2.910; H -2.436 0.346 2.321; H -1.452 -0.993 2.918; H -3.200 -1.030 3.132; H -5.077 -1.524 0.901; H -4.533 -2.040 -0.695; H -4.443 -0.340 -0.243; H -3.335 -3.700 2.034; H -2.686 -4.165 0.465; H -1.589 -3.736 1.782; H -3.069 -3.683 -1.745; H -2.165 -3.696 -3.257; H -3.084 -2.262 -2.795; H 1.064 -3.415 -0.519; H 0.466 -4.438 -1.829; H -0.353 -4.435 -0.263; H 1.001 -1.091 -2.549; H 0.253 -2.147 -3.742; H -0.530 -0.627 -3.306; C 0.946 1.353 2.810; Si -0.006 2.508 1.676; C -1.158 3.508 2.764; C 1.236 3.640 0.850; N -0.912 1.560 0.509; Si -2.258 2.261 -0.360; C -3.822 2.337 0.671; C -1.856 4.021 -0.880; C -2.588 1.337 -1.955; H 1.465 1.944 3.570; H 0.280 0.660 3.328; H 1.702 0.770 2.280; H -1.724 4.261 2.214; H -0.567 4.028 3.523; H -1.868 2.860 3.281; H 0.756 4.388 0.220; H 1.916 3.059 0.222; H 1.838 4.163 1.598; H -4.107 1.368 1.081; H -3.705 3.029 1.506; H -4.652 2.696 0.057; H -1.671 4.690 -0.039; H -0.980 4.047 -1.531; H -2.702 4.427 -1.442; H -1.713 1.376 -2.609; H -3.411 1.827 -2.482; H -2.849 0.291 -1.803"}}, {"species": "NH3", "name": "ammonia", "formula": "H3N", "smiles": "N", "spin": "singlet"}, {"species": "Ge(NH2)(hmds)", "name": "amido(bis(trimethylsilyl)amido)germanium", "formula": "C6H20GeN2Si2", "spin": "singlet", "spins_tried": ["singlet", "triplet"], "starts_relaxed": {"by the learned potential": 38, "by DFT, until clearly higher": 4}, "in_PBE0-D3(BJ)": {"bonds_to_the_centre": [{"ligand": "NH2", "count": 1, "distances_Å": {"Ge–N": 1.827}, "bond_order": 1.13, "relaxed_force_constant_N_per_m": 336, "ligand's_intrinsic_charge_e": -0.28}, {"ligand": "hmds", "count": 1, "distances_Å": {"Ge–N": 1.875}, "bond_order": 0.99, "relaxed_force_constant_N_per_m": 267, "ligand's_intrinsic_charge_e": -0.32}], "angles_degrees": {"N–Ge–N": [102]}, "centre's_charge_e": {"intrinsic": 0.6, "Bader": 1.11}, "dipole_moment_D": 0.83, "highest_filled_level_eV": -6.64, "orbital_gap_eV": 5.58, "zero_point_energy_kJ_per_mol": 669.0, "entropy_at_298_K_J_per_mol_K": 587, "strongest_harmonic_infrared_bands_[cm⁻¹,km/mol]": [[366, 156], [859, 141], [896, 477], [951, 514], [1279, 129]], "atoms_Å": "Ge 0.000 0.000 0.000; N 1.755 -0.115 0.497; H 2.346 0.562 0.950; H 2.249 -0.970 0.296; C 1.966 3.350 1.053; Si 0.435 2.590 1.828; C 0.880 1.485 3.276; C -0.542 3.998 2.595; N -0.474 1.704 0.623; Si -1.859 2.415 -0.181; C -3.294 2.708 0.987; C -1.367 4.021 -1.016; C -2.496 1.280 -1.532; H 2.586 3.840 1.808; H 2.586 2.627 0.519; H 1.666 4.108 0.325; H -0.037 1.142 3.761; H 1.448 2.058 4.014; H 1.460 0.604 3.006; H -1.376 3.627 3.192; H -0.929 4.721 1.877; H 0.131 4.535 3.270; H -3.541 1.789 1.524; H -3.094 3.486 1.723; H -4.177 3.009 0.417; H -0.992 4.770 -0.318; H -0.584 3.835 -1.756; H -2.224 4.454 -1.538; H -1.751 1.072 -2.303; H -3.340 1.781 -2.015; H -2.855 0.323 -1.148"}}, {"species": "SiMe3(NHSiMe3)", "name": "hexamethyldisilazane", "formula": "C6H19NSi2", "smiles": "C[Si](C)(C)N[Si](C)(C)C", "spin": "singlet"}], "run_times": ["search over shapes, conformers and spins, with the learned potential OrbMol-v2, 4 runs (4 to 55 atoms): 11 to 585 s each on 4 vCPUs (AMD EPYC).", "PBE0-D3(BJ) relaxations and vibrations, in the DFT code (55 atoms): 848 s on 32 vCPUs (AMD EPYC).", "single points in four functionals, with PBE0's charges and bond orders, in the DFT code, 2 runs (55 to 59 atoms): 370 s each on 32 vCPUs (AMD EPYC).", "PBE0-D3(BJ) relaxations and vibrations, in the DFT code (4 atoms): 7 s on 4 vCPUs (AMD EPYC).", "single points in four functionals, with PBE0's charges and bond orders, in the DFT code (4 atoms): 15 s on 4 vCPUs (AMD EPYC).", "PBE0-D3(BJ) relaxations and vibrations, in the DFT code, 2 runs (28 to 31 atoms): 81 to 388 s each on 16 vCPUs (AMD EPYC).", "single points in four functionals, with PBE0's charges and bond orders, in the DFT code, 2 runs (28 to 31 atoms): 120 to 175 s each on 16 vCPUs (AMD EPYC).", "search for the saddle point, with the learned potential OrbMol-v2 (59 atoms): 3,842 s on 4 vCPUs (AMD EPYC).", "PBE0-D3(BJ) saddle search and vibrations, in the DFT code (59 atoms): 707 s on 32 vCPUs (AMD EPYC)."]}